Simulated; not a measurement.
{"property": "how strain changes a hop's barrier", "host": "rock-salt TiN", "formula": "TiN", "defect": "Ta on a site of Ti paired with a vacancy of Ti", "symbol": "Ta_Ti–v_Ti", "method": "Plane-wave PAW DFT, in a supercell of 128 sites with 4×4×4 k-points, Methfessel–Paxton smearing of 0.2 eV and the defect's own symmetry, at 0 K and without vibrations, dispersion or spin–orbit coupling. The starts are the lowest form and the highest saddle of the lowest path for long-range travel that a search with elastic bands had found in r²SCAN, without strain and with an older build. That path keeps the vacancy within 4.3 Å of the guest. PBEsol relaxed the atoms to 0.005 eV/Å without strain, and to 0.01 at each strain of the series. The saddle, to twice those forces, came from a minimum-mode search on 2×2×2 k-points that tested its curvature and order once but not its ends, and was mostly followed by relaxations across that mode and our own Newton steps along it. r²SCAN and RPBE each moved the atoms again, without strain. Each method has its own lattice and elastic constants, and its cutoff's middle is 510 eV in PBEsol, 570 eV in r²SCAN and 510 eV in RPBE. Each relaxed cell was searched for lower electronic states of that symmetry. A strained one starts from the unstrained structure and magnetic order, so another form may come lower under strain. Dipoles come from the stress less the perfect supercell's, averaged over the defect's own symmetry.", "known_error": "This kind missed its check against measurements. The main methods missed five measured migration volumes, all small and four of them in metals, by 93% of their mean size on average, and one in its sign. PBEsol came within 15% on average of ten activation volumes of diffusion in Cu, Ag, Au and Al, but those are mostly the vacancy's formation. Five interstitials' anisotropies at rest in bcc metals came within 4% on average, though four were measured only as one range. No compound or saddle's anisotropy was checked. The k-mesh suits the barrier and the migration volume, in which its error mostly cancels, but is coarse for each state's own relaxation volume and dipole. ", "definitions": "Strain and stress are positive in tension. The conventional cell's a lies along x and its b in the plane of x and y, and tensors are listed as xx, yy, zz, yz, xz and xy. The elastic dipole is minus the formation energy's slope in the strain, with the atoms' chemical potentials fixed. The relaxation volume is that energy's slope in the pressure, where 1 Å³ is 6.24 meV/GPa. It's the crystal's change of volume at a fixed number of sites. An atom's listed neighbours are only its nearest, and may leave out bonds that are over about a tenth longer. So these volumes and the series leave out the new site that a vacancy's atom may take elsewhere, which its formation volume and enthalpy would include. The barrier is the saddle's energy over the lowest form's, which needn't lie beside it, and leaves out the defect's formation. The migration dipole is the saddle's less the mean over the lowest form's orientations, and a positive migration volume means that pressure raises the barrier. Under biaxial strain the crystal is a film on the named plane with a free face, and under uniaxial stress a bar along the named direction with free sides, both by linear elasticity. Slopes are for the printed orientation under each equivalent plane or direction. The series takes at each sign the one that lowers the energy most, as if the defect could turn, and does so for the form and the saddle separately, so it gives the easiest copy of this hop, which needn't be enough for long-range travel. The barrier's slopes hold only while a strain splits the lowest form's orientations by less than kT.", "notes": ["The series changes the barrier by more than the margin at which the search met another form. No such rival was strained, so at the larger strains this needn't be the barrier to travel.", "At a biaxial strain of -2% in PBEsol, the saddle may have changed its form, as an atom moved 0.35 Å."], "host_crystal": {"space_group": "Fm-3m", "a_b_c_Å": {"PBEsol": [4.204, 4.204, 4.204], "r²SCAN": [4.232, 4.232, 4.232], "RPBE": [4.274, 4.274, 4.274]}, "volume_per_atom_Å3": {"PBEsol": 9.29, "r²SCAN": 9.47, "RPBE": 9.76}, "bulk_modulus_GPa": {"PBEsol": 301, "r²SCAN": 296, "RPBE": 262}, "elastic_constants_in_PBEsol_GPa": {"C11": 644, "C12": 129, "C44": 173}}, "lowest_form": {"structure_in_PBEsol": {"point_group_within_0.04_Å": "mm2", "in_words": "One Ta has 6 N at 2.07 to 2.16 Å, and lies on a site of Ti, which in the perfect crystal has 6 neighbours at a mean 2.10 Å. A site of Ti, which in the perfect crystal has 6 neighbours at a mean 2.10 Å, is empty, with 6 N at 2.14 to 2.15 Å from its middle.", "nearest_atoms_Å": ["Ta -1.02 -1.02 0.00", "N 1.04 -1.12 0.00", "N -1.12 1.04 0.00", "N -1.07 -1.07 2.12", "N -1.07 -1.07 -2.12", "N 1.03 1.03 2.15", "N 3.18 1.02 0.00", "N 1.03 1.03 -2.15", "N 1.02 3.18 0.00", "N -1.07 -3.19 0.00", "N -3.19 -1.07 0.00"]}, "Bader_charges_and_volumes_in_PBEsol": "Ta +2.12 e and 10.4 Å³; the perfect host's N -1.73 e and 10.8 Å³; the perfect host's Ti +1.73 e and 7.8 Å³", "elastic_dipole_eV": {"PBEsol": [-1.1, -1.1, -0.4, 0.0, 0.0, -0.2], "r²SCAN": [-1.3, -1.3, -0.6, 0.0, 0.0, -0.2], "RPBE": [-1.2, -1.2, -0.6, 0.0, 0.0, -0.1]}, "relaxation_volume_Å3": {"PBEsol": -0.5, "r²SCAN": -0.6, "RPBE": -0.6}}, "saddle": {"structure_in_PBEsol": {"point_group_within_0.04_Å": "mm2", "in_words": "One Ta lies between the sites, with 2 N at 1.91 Å and 2 N at 2.10 Å. A site of Ti, which in the perfect crystal has 6 neighbours at a mean 2.10 Å, is empty, with 4 N at 1.95 to 2.16 Å and 2 N at 2.39 Å from its middle. A second has the same distances. The host's other largest moves are N by 0.39 Å and N by 0.39 Å.", "nearest_atoms_Å": ["Ta 0.00 0.00 0.23", "N 1.32 -1.32 -0.16", "N -1.32 1.32 -0.16", "N 0.96 0.96 1.83", "N -0.96 -0.96 1.83", "N 1.03 1.03 -2.15", "N -1.03 -1.03 -2.15", "N 3.21 1.04 -0.12", "N -1.04 -3.21 -0.12", "N 1.04 3.21 -0.12", "N -3.21 -1.04 -0.12"]}, "Bader_charges_and_volumes_in_PBEsol": "Ta +2.07 e and 11.5 Å³", "elastic_dipole_eV": {"PBEsol": [17.7, 17.7, -2.7, 0.0, 0.0, -13.3], "r²SCAN": [17.5, 17.5, 1.4, 0.0, 0.0, -13.0], "RPBE": [16.8, 16.8, 3.3, 0.0, 0.0, -11.9]}, "relaxation_volume_Å3": {"PBEsol": 5.8, "r²SCAN": 6.6, "RPBE": 7.5}}, "hop": {"largest_moves_between_its_ends": "Ta by (2.0, 2.0, 0.0) Å", "barrier_eV": {"PBEsol": 5.04, "r²SCAN": 4.86, "RPBE": 4.51}, "migration_dipole_eV": {"PBEsol": [18.6, 18.6, -1.8, 0.0, 0.0, -13.3], "r²SCAN": [18.6, 18.6, 2.5, 0.0, 0.0, -13.0], "RPBE": [17.8, 17.8, 4.3, 0.0, 0.0, -11.9]}, "migration_volume_Å3": {"PBEsol": 6.3, "r²SCAN": 7.1, "RPBE": 8.1}, "slopes_of_the_barrier": {"meV_per_%_of_biaxial_strain": {"(0 0 1)": {"PBEsol": -379, "r²SCAN": -360, "RPBE": -336}, "(0 1 0), (1 0 0)": {"PBEsol": -93, "r²SCAN": -130, "RPBE": -140}}, "meV_per_%_of_strain_under_uniaxial_stress": {"[1 0 0], [0 1 0]": {"PBEsol": -158, "r²SCAN": -148, "RPBE": -137}, "[0 0 1]": {"PBEsol": 80, "r²SCAN": 41, "RPBE": 23}}}, "classical_rates_with_an_assumed_prefactor_of_1e13_per_s": {"at_400_°C": {"log10_of_hops_per_s": {"PBEsol": -24.7, "r²SCAN": -23.4, "RPBE": -20.8}, "factor_at_1_GPa_of_pressure": {"PBEsol": 0.51, "r²SCAN": 0.46, "RPBE": 0.42}, "range_of_the_methods_in_decades": 3.9}}}, "agreement_of_the_methods": "Each of the defect's volumes and slopes has 3 methods. Of the 6 that aren't close to zero, they agree on every sign, and their range is a median 23% of the largest size.", "series_in_PBEsol": {"hydrostatic_pressure": {"volume_change_%": [-1.5, 0.0, 1.5], "pressure_GPa": [4.67, 0.0, -4.36], "lowest_form": {"mean_distance_from_Ta_to_its_6_nearest_N_Å": [2.111, 2.12, 2.128], "mean_distance_from_an_empty_site_of_Ti_to_its_neighbours_Å": [2.132, 2.149, 2.166]}, "saddle": {"mean_distance_from_Ta_to_its_4_nearest_N_Å": [2.014, 2.005, 2.0], "mean_distance_from_an_empty_site_of_Ti_to_its_neighbours_Å": [2.165, 2.181, 2.196]}, "barrier_eV": [5.21, 5.039, 4.856]}, "biaxial_strain_on_(0 0 1)_unless_another_is_named": {"strain_%": [-2.0, -1.0, 0.0, 1.0, 2.0], "stress_GPa": [-16.43, -7.69, 0.0, 6.76, 12.67], "volume_change_per_unit_strain": 1.6, "lowest_form": {"plane": ["(0 0 1)", "(0 0 1)", null, "(0 1 0)", "(0 1 0)"], "mean_distance_from_Ta_to_its_6_nearest_N_Å": [2.102, 2.111, 2.12, 2.129, 2.138], "mean_distance_from_an_empty_site_of_Ti_to_its_neighbours_Å": [2.114, 2.131, 2.149, 2.167, 2.186]}, "saddle": {"plane": ["(0 1 0)", "(0 1 0)", null, "(0 0 1)", "(0 0 1)"], "mean_distance_from_Ta_to_its_4_nearest_N_Å": [2.118, 2.036, 2.005, 2.017, 2.026], "mean_distance_from_an_empty_site_of_Ti_to_its_neighbours_Å": [2.145, 2.162, 2.181, 2.196, 2.211]}, "barrier_eV": [5.025, 5.089, 5.039, 4.66, 4.274]}, "uniaxial_stress_along_[1 0 0]_unless_another_is_named": {"strain_%": [-1.0, 0.0, 1.0], "stress_GPa": [-6.35, 0.0, 5.67], "volume_change_per_unit_strain": 0.67, "lowest_form": {"direction": ["[1 0 0]", null, "[0 0 1]"], "mean_distance_from_Ta_to_its_6_nearest_N_Å": [2.116, 2.12, 2.124], "mean_distance_from_an_empty_site_of_Ti_to_its_neighbours_Å": [2.142, 2.149, 2.157]}, "saddle": {"direction": ["[0 0 1]", null, "[1 0 0]"], "mean_distance_from_Ta_to_its_4_nearest_N_Å": [2.037, 2.005, 2.01], "mean_distance_from_an_empty_site_of_Ti_to_its_neighbours_Å": [2.171, 2.181, 2.187]}, "barrier_eV": [4.924, 5.039, 4.877]}}, "run_times": ["PBEsol relaxation and search for lower states of the perfect supercell, in the DFT code (128 atoms): 54 s on 32 vCPUs (AMD EPYC).", "PBEsol relaxation and search for lower states, in the DFT code (127 atoms): 842 s on 32 vCPUs (Intel Xeon).", "PBEsol relaxations and searches for lower states under strain of the perfect supercell, in the DFT code, 5 runs (128 atoms): 111 to 701 s each on 32 vCPUs (AMD EPYC).", "PBEsol relaxations and searches for lower states under strain, in the DFT code, 3 runs (127 atoms): 897 to 1,994 s each on 32 vCPUs (AMD EPYC, Intel Xeon).", "PBEsol saddle search, in the DFT code (127 atoms): 659 s on 32 vCPUs (AMD EPYC 9755).", "PBEsol saddle search and search for lower states, in the DFT code (127 atoms): 950 s on 32 vCPUs (AMD EPYC 9755).", "PBEsol saddle searches and searches for lower states under strain, in the DFT code, 3 runs (127 atoms): 1,345 to 2,614 s each on 32 vCPUs (AMD EPYC 9755, Intel Xeon).", "r²SCAN relaxation and search for lower states of the perfect supercell, in the DFT code (128 atoms): 100 s on 32 vCPUs (AMD EPYC).", "r²SCAN relaxation and search for lower states, in the DFT code (127 atoms): 1,205 s on 32 vCPUs (Intel Xeon).", "r²SCAN saddle search and search for lower states, in the DFT code (127 atoms): 944 s on 32 vCPUs (Intel Xeon).", "RPBE relaxation and search for lower states of the perfect supercell, in the DFT code (128 atoms): 62 s on 32 vCPUs (AMD EPYC).", "RPBE relaxation and search for lower states, in the DFT code (127 atoms): 2,698 s on 32 vCPUs (Intel Xeon).", "RPBE saddle search and search for lower states, in the DFT code (127 atoms): 634 s on 32 vCPUs (Intel Xeon)."]}